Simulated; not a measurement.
{"formula": "K3CdNp2O9", "space_group": "P3m1", "property": "relaxed structure and formation energy", "method": {"name": "r²SCAN+U (U = 1 eV on Np)", "program": "dft", "known_error": "On 18 oxides and halides of Np and Pu in our tests, each left out of the fit of its elements' energies, it missed measured formation enthalpies by 0.04 eV per atom on average, but, partly against estimated enthalpies, it put some halides 0.05 to 0.27 too low."}, "notes": ["A learned potential took the relaxation's first steps, and DFT finished it. No distortion of lower symmetry was looked for, except any that an order of spins or orbitals brings, so the crystal may be unstable against one.", "The values with spin–orbit coupling rest on a further run, with no atom moved and the spins started along c. All the others leave it out.", "The hull is built from a list of measured and predicted phases of these elements, in the same method. Most of those were relaxed by a learned potential and then loosely by DFT, which in a few left the potential's cell as it was.", "The energies of the metals with a U, and of O₂, F₂ and Cl₂, each have a shift that is fitted to measured formation enthalpies.", "A label such as K1 counts that element's sites, in the structure's order.", "The formation energy is relative to bcc K, hcp Cd, Np's fitted energy and O₂'s fitted energy.", "Our list of phases has no other structure of this formula, so none was compared.", "The moments on neptunium are the spins alone, without the orbital moment, which opposes the spin and is usually as large or larger. The real moments on neptunium, and their order, may be quite different, or they may vanish.", "Neptunium has no stable isotope, so this crystal is radioactive.", "Its gap is called direct or indirect in the zone of the magnetic cell, which is twice as large as the crystal's primitive cell and folds its bands.", "The formation energy isn't corrected for spin–orbit coupling.", "In our tests on NpO₂ and PuO₂, the gap in r²SCAN+U was 0.9 to 1.4 eV too narrow (against the measured gaps in McCleskey et al., J. Appl. Phys. 113, 013515, 2013).", "With spin–orbit coupling a gap in r²SCAN+U is usually too narrow, so it needn't be nearer the real one than the gap without.", "r²SCAN+U can choose the wrong magnetic order, or give one to a crystal that really has none.", "With a U, an order of the f orbitals can distort a crystal far more than it really does."], "caution": "Some of these results are doubtful; see the notes after them.", "structure": {"cell": {"a": 5.994, "c": 7.382}, "sites": [["K", "1a", 0, 0, 0], ["K", "1b", "1/3", "2/3", 0.339], ["K", "1c", "2/3", "1/3", 0.6457], ["Cd", "1a", 0, 0, 0.4917], ["Np", "1b", "1/3", "2/3", 0.8279], ["Np", "1c", "2/3", "1/3", 0.1632], ["O", "3d", 0.1782, 0.8218, 0.6773], ["O", "3d", 0.4965, 0.5035, 0.9905], ["O", "3d", 0.8236, 0.1764, 0.3134]], "relaxed_in": "r²SCAN+U (U = 1 eV on Np)", "before_relaxation": {"source": "a calculated one from the Alexandria database", "space_group": "P-3m1", "cell": {"a": 6.065, "c": 7.463}, "sites": [["K", "1a", 0, 0, 0], ["K", "2d", "1/3", "2/3", 0.3463], ["Cd", "1b", 0, 0, 0.5], ["Np", "2d", "1/3", "2/3", 0.8346], ["O", "3e", 0.5, 0, 0], ["O", "6i", 0.1782, 0.8218, 0.6839]]}}, "values": {"formation_energy_eV_per_atom": -2.408, "energy_above_hull_meV_per_atom": 60, "band_gap_eV": 1.25, "gap_is_direct": true, "least_direct_gap_eV": 1.25, "density_g_per_cm3": 6.13, "volume_Å3_per_atom": 15.31, "magnetic_order": "antiferromagnetic", "kind_of_order_is_decided_in_this_method": true, "net_moment_μB_per_formula_unit": 0.0, "band_gap_with_spin_orbit_eV": 0.81, "dimensions_of_bonding": 3, "is_polar": true, "nearest_neighbours_Å": {"Np–O": 1.96, "Cd–O": 2.26, "K–O": 2.94}, "neighbours": {"K1, K2 and K3": "12 O at 2.94 to 3.10 Å [KO₁₂ cuboctahedron]", "Cd": "6 O (3 at 2.26 and 3 at 2.30 Å) [CdO₆ octahedron]", "Np1": "6 O (3 at 1.96 and 3 at 2.08 Å) [NpO₆ octahedron]", "Np2": "6 O (3 at 1.97 and 3 at 2.18 Å) [NpO₆ octahedron, uneven bonds]", "O1 and O3": "1 Np at 1.96 to 1.97 Å, 1 Cd at 2.26 to 2.30 Å and 4 K at 2.94 to 3.02 Å", "O2": "2 Np at 2.08 and 2.18 Å (180° apart) and 4 K (2 at 3.00, 1 at 3.08 and 1 at 3.10 Å)"}, "shortest_distances_of_other_pairs_Å": {"K–Np": 3.56, "K–Cd": 3.63}, "lowest_mixture_of_other_formulas": [{"formula": "K4CdNp3O12", "space_group": "Im-3m", "share_of_atoms": 0.889, "formation_energy_eV_per_atom": -2.632, "structure_is_from": "Alexandria"}, {"formula": "KO2", "space_group": "Immm", "share_of_atoms": 0.067, "formation_energy_eV_per_atom": -1.043, "structure_is_by_analogy": true}, {"formula": "CdO", "space_group": "Fm-3m", "share_of_atoms": 0.044, "formation_energy_eV_per_atom": -1.331, "structure_is_from": "the Materials Project"}], "energy_above_that_mixture_meV_per_atom": 60}, "notes_on_the_results": {"notes": ["The crystal's relaxation began in space group P-3m1 with 15 atoms in the primitive cell, and didn't keep that symmetry.", "Through its 6 O, Cd shares corners with 6 Np. Through its 6 O, each Np shares corners with 3 Cd and 3 Np (Np–O–Np 180°). That count leaves out K.", "Occupations of the f shells' natural orbitals, out of 1 for each spin, with U = 1 eV on Np: Np2, majority 1.00, 0.36, 0.34 × 2, 0.17, 0.14 × 2 and minority 0.25 × 3, 0.16, 0.13 × 2, 0.00; Np1, majority 0.39 × 2, 0.37, 0.23, 0.22, 0.21, 0.00 and minority 0.39, 0.37 × 2, 0.23, 0.22, 0.21, 0.00. These 5f orbitals are found without spin–orbit coupling, which would mix them, so the real states are combinations of them.", "The electrons with a U may settle in several states, and this is the lowest that a search found in this cell. The orbitals with a U have less symmetry than the starting structure, and the atoms were free to follow.", "Its band edges weren't searched for again with spin–orbit coupling, so its gap with that may be too wide."]}, "run_times": {"relaxation_and_ground_state": ["The learned potential PET-OMat, first guess at the structure, which DFT may not use (15 atoms): 13 s on 4 vCPUs (AMD EPYC).", "r²SCAN+U single point, 12 runs: from 18 s (15 atoms, 36 k-points, light settings) to 86 s (30 atoms, 32 k-points, spin-polarised, light settings) on 4 vCPUs (Intel Xeon), summing to 9.3 min.", "r²SCAN+U single point, 6 runs (spin-polarised): from 28 s (15 atoms, 240 k-points) to 2.4 min (30 atoms, 144 k-points) on 16 vCPUs (Intel Xeon), summing to 5.7 min.", "r²SCAN+U search for the lowest filling of the orbitals, 3 runs (spin-polarised, light settings): from 66 s (30 atoms, 9 k-points) to 5.3 min (15 atoms, 18 k-points) on 4 vCPUs (Intel Xeon), summing to 11 min.", "r²SCAN+U relaxation (15 atoms, 100 k-points, spin-polarised, 6 steps): 98 s on 16 vCPUs (Intel Xeon).", "r²SCAN+U relaxation (15 atoms, 36 k-points, spin-polarised, 2 steps): 80 s on 4 vCPUs (Intel Xeon).", "r²SCAN+U single point with band energies, 4 runs (30 atoms, spin-polarised): from 61 s (16 k-points, bands at 11 k-points) to 4.9 min (144 k-points, bands at 74 k-points) on 16 vCPUs (Intel Xeon), summing to 11 min.", "r²SCAN+U+SOC single point with band energies (30 atoms, 16 k-points, bands at 11 k-points): 5.0 min on 16 vCPUs (Intel Xeon).", "Together these used 7.6 vCPU-hours."]}}